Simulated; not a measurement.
{"formula": "CaRhBi", "space_group": "Pnma", "property": "orbital make-up of the electronic states", "method": {"name": "r²SCAN, with Löwdin's projections of the states", "program": "our DFT code", "known_error": "In our tests on 61 crystals, our DFT code and VASP agreed within 0.05 eV on a centre and 1 point on a share nine times in ten, but another choice of orbitals often changes a share by 10 to 60% of itself, and typically moves a centre by 0.1 eV, or by 0.3 for an early metal's d and 0.7 for a metal's p."}, "notes": ["Our DFT code projects the states on free atoms' orbitals, made orthogonal by Löwdin's method, and our own script averages over energy, so counts and shares are approximate.", "A shell's centre is the mean energy of the middle 80% of its filled states, over all its element's atoms, and its marks are the means around their 10% and 90% points. Its count includes its share of the bonds, so a formally empty shell has one too.", "Energies are from the Fermi level, and states are counted down to −12 eV, or −17 for Bi 6s and Bi 6p. A shell may have gaps between its marks, so its centre is a mean and needn't be a level. Weight in a distant band can pull a mark far out, and the centre too.", "Densities of states are of both spins, and are converged to about 5%, except beside narrow peaks and in dips. Those at the Fermi level are averaged over about 0.1 eV, so beside a steep edge they take in its tail.", "The rest of the states lies in shells that aren't named, such as most elements' outer s, or in no orbital, as between the atoms. Most metals' empty p shells aren't projected on, so their neighbours' counts and shares take in part of that weight.", "The empty d shell of Ca is projected on for the shares, and not for the counts.", "The d shell of Ca is wide enough to take in part of the neighbours' states, so its weight at the Fermi level can be too high.", "These states are calculated without spin–orbit coupling, which would split Bi 6p."], "values": {"filled_shells": {"Rh 4d": {"electrons_per_atom": 8.7, "centre_eV": -1.92, "lower_mark_eV": -3.6, "upper_mark_eV": -0.8}, "Bi 6s": {"electrons_per_atom": 1.7, "centre_eV": -11.33, "lower_mark_eV": -11.8, "upper_mark_eV": -8.5}, "Bi 6p": {"electrons_per_atom": 3.8, "centre_eV": -3.12, "lower_mark_eV": -4.6, "upper_mark_eV": -0.5}}, "states_at_the_fermi_level_per_eV_per_atom": 0.51, "mean_states_per_eV_per_atom_in_ranges_from_the_fermi_level": {"−1.5 to 0 eV": 0.94, "−0.3 to 0 eV": 0.58, "0 to 0.3 eV": 0.5, "0 to 1.5 eV": 0.39}, "shares_at_the_fermi_level_percent": {"Rh 4d": 41, "Bi 6p": 30, "Ca 3d": 17, "Bi 6s": 3, "the rest": 9}, "states_at_the_fermi_level_per_eV_per_atom_of_its_element": {"Ca 3d": 0.26, "Rh 4d": 0.63, "Bi 6s": 0.039, "Bi 6p": 0.46}}, "structure": {"cell": {"a": 7.41, "b": 4.711, "c": 7.948}, "sites": [["Ca", "4c", 0.0148, 0.25, 0.1987], ["Rh", "4c", 0.3052, 0.25, 0.9133], ["Bi", "4c", 0.1873, 0.25, 0.5876]], "relaxed_in": "r²SCAN", "starting_structure": "a calculated one, made by putting other elements into a structure from the Materials Project or the Crystallography Open Database and relaxing it with the learned potential PET-OMat"}, "ground_state": {"method": "r²SCAN", "program": "our DFT code", "energy_above_hull_meV_per_atom": 21, "magnetic_order": "none"}, "notes_on_the_results": {"notes": ["Within 1.5 eV of the Fermi level the density of states, per eV and atom and averaged over about 0.1 eV, is highest (2.60) at the lower end of that range. Within 1.5 eV of the Fermi level it is lowest (0.20) at the upper end of that range."]}, "run_times": {"this_property": ["Our DFT code, r²SCAN single point with density of states, 2 runs (12 atoms, 200 k-points, 1,134-point k-mesh for the density of states): 35 to 36 s each on 16 vCPUs (AMD EPYC).", "Of these, the runs added for the analysis of the shells (methods run: r²SCAN) used 9.3 vCPU-minutes.", "Of these, the runs added for the analysis of the Fermi level (methods run: r²SCAN) used 9.6 vCPU-minutes.", "A calculation may also rest on runs that weren't added for it."]}}